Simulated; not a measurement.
{"formula": "Na3CrPu2Se6", "space_group": "C2/m", "property": "orbital make-up of the electronic states", "method": {"name": "r²SCAN, with Löwdin's projections of the states", "program": "our DFT code", "known_error": "In our tests on 61 crystals, our DFT code and VASP agreed within 0.05 eV on a centre and 1 point on a share nine times in ten, but another choice of orbitals often changes a share by 10 to 60% of itself, and typically moves a centre by 0.1 eV, or by 0.3 for an early metal's d and 0.7 for a metal's p."}, "notes": ["Our DFT code projects the states on free atoms' orbitals, made orthogonal by Löwdin's method, and our own script averages over energy, so counts and shares are approximate.", "A shell's centre is the mean energy of the middle 80% of its filled states, over all its element's atoms, and its marks are the means around their 10% and 90% points. Its count includes its share of the bonds, so a formally empty shell has one too.", "In reality the 5f states of Pu are much changed by spin–orbit coupling and by correlation, which are left out, so their figures are only a rough guide.", "The shares of the highest filled and the lowest empty state are means over any states that are degenerate with them. Those within 0.3 eV can differ, since a flatter band nearby can outweigh that state.", "The rest of the states lies in shells that aren't named, such as most elements' outer s, or in no orbital, as between the atoms. Most metals' empty p shells aren't projected on, so their neighbours' counts and shares take in part of that weight.", "The d shell of Pu is wide enough to take in part of the neighbours' states, so its weight in the filled states can be too high.", "These states are calculated without spin–orbit coupling, which would split Se 4p, and could mix or swap the make-up of the band edges.", "The remaining notes are on the crystal's structure and ground state.", "A partly filled 5f shell has several states in r²SCAN, and a calculation can end in one that is up to 0.1 eV per atom above the lowest, with another gap and another ranking of the magnetic orders.", "r²SCAN puts the filled 5f levels of plutonium too high and the empty ones too low, so the real gap may be much wider than r²SCAN's.", "The ground state's two gaps alone don't show whether spin–orbit coupling has inverted the bands.", "r²SCAN can choose the wrong magnetic order, or give one to a crystal that really has none."], "caution": "The crystal's structure or ground state is in some doubt; see the notes after the results.", "structure": {"cell": {"a": 7.141, "b": 12.231, "c": 7.276, "beta": 109.18}, "sites": [["Na", "2a", 0, 0, 0], ["Na", "4g", 0, 0.3327, 0], ["Cr", "2d", 0, 0.5, 0.5], ["Pu", "4h", 0, 0.1674, 0.5], ["Se", "4i", 0.2703, 0, 0.7182], ["Se", "8j", 0.2275, 0.3473, 0.7255]], "relaxed_in": "r²SCAN", "starting_structure": "a calculated one from the Alexandria database"}, "values": {"filled_shells": {"Cr 3d": {"electrons_per_atom": 4.6, "centre_eV": -2.65, "lower_mark_eV": -4.1, "upper_mark_eV": -1.6}, "Pu 6d": {"electrons_per_atom": 2.0, "centre_eV": null, "lower_mark_eV": null, "upper_mark_eV": -2.0}, "Pu 5f": {"electrons_per_atom": 5.3, "centre_eV": -0.87, "lower_mark_eV": -2.1, "upper_mark_eV": -0.3}, "Se 4p": {"electrons_per_atom": 4.7, "centre_eV": -2.79, "lower_mark_eV": -4.1, "upper_mark_eV": -1.6}}, "shares_within_0.3_eV_of_the_valence_band_top_percent": {"Pu 5f": 86, "Se 4p": 11, "Pu 6d": 1, "Cr 3d": 1, "the rest": 1}, "shares_within_0.3_eV_of_the_conduction_band_bottom_percent": {"Pu 5f": 53, "Cr 3d": 21, "Se 4p": 17, "Pu 6d": 5, "the rest": 4}, "shares_of_the_highest_filled_state_percent": {"Se 4p": 53, "Pu 5f": 44, "Pu 6d": 2, "the rest": 2}, "shares_of_the_lowest_empty_state_percent": {"Cr 3d": 39, "Pu 5f": 26, "Se 4p": 21, "Pu 6d": 6, "the rest": 9}, "other_spins_edge_below_the_valence_band_top_eV": 1.26, "other_spins_edge_above_the_conduction_band_bottom_eV": 1.22, "top_and_bottom_have_opposite_spins": false}, "ground_state": {"method": "r²SCAN", "program": "our DFT code", "energy_above_hull_meV_per_atom": 44, "magnetic_order": "ferromagnetic", "kind_of_order_is_decided_in_this_method": false}, "notes_on_the_results": {"notes": ["Part of Pu 6d lies far down, among the s bands, which pull its lower mark down to −12.9 eV, and can pull its centre too, which comes out at −4.82 eV, so neither is given as a value.", "Energies are from the valence-band top, and states are counted down to −12 eV, or −17 for Cr 3d, Pu 6d and Se 4p. A shell may have gaps between its marks, so its centre is a mean and needn't be a level. Weight in a distant band can pull a mark far out, and the centre too.", "The remaining notes are on the crystal's structure and ground state.", "The ground state's moments on plutonium are the spins alone, without the orbital moments that spin–orbit coupling brings. The real moments on plutonium, and their order, may be quite different, or they may vanish.", "The magnetic order is undecided, since the lowest states are too close to rank with confidence.", "The gap depends on the order: in r²SCAN and on the same k-points, another state, with opposed spins and no net moment, has a gap that is 0.09 eV wider."]}, "run_times": {"this_property": ["Our DFT code, r²SCAN single point with density of states (12 atoms, 5×5×5 k-mesh, 800-point k-mesh for the density of states, spin-polarised): 5.8 min on 16 vCPUs (Intel Xeon)."]}}